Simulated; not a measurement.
{"series": "The resistivity of foreign atoms on the Al site 4i (number 2) of Al8Mo3", "what_changes": "the foreign element", "about": "These values are gathered from the members' own records, and the series may have further members that aren't given here. A pair of members is compared in the methods that have both. The methods disagree on it if two put it in opposite orders, each by more than any stated margin, and it's otherwise too close to tell if one is within that margin. Signs are counted likewise. A percentage is null where the mean size is within the margin. Agreement between methods doesn't show that they're right.", "quantities": [{"quantity": "the added resistivity in the dilute limit, in µΩ·cm per at.%, as a mean over directions", "methods_and_checks": ["The cold residual resistivity of a lone relaxed defect, by plane-wave PAW DFT, with no spin–orbit coupling. This method passed its lab check on elemental metals. The main method differed from the measured residual resistivities of 67 solutes and vacancies, in 12 elemental metals, by 30% on average, where our limit for passing is 35%. The 6 vacancies were off by a factor of 1.6 on average (5 too high), and the 12 solutes in cobalt by a factor of 1.6 on average (11 too low). The worst was a magnetic solute, too low by a factor of 4.9 in r²SCAN, but within a quarter in three other functionals. The main method differed from 6 less certain values, among them Ru's only two, by a factor of 2.3 on average. We found no measurement for Rh, Ir or a compound."], "members": [{"member": "C bound to a vacancy on the Al site 4i (number 2)", "note": "Its final runs have a smearing of 0.03 eV, in place of our usual 0.1, unless this note says otherwise. Defects add very much in this crystal, as they do in semimetals. The value is only the slope at vanishing concentration, with the pure, cold crystal's Fermi level. A whole at.% would shift and blur the bands, and may add far less, as it may at room temperature. The small cell's value is 30% lower, so the large one's may not have converged. In r²SCAN, PBEsol, RPBE and LAK the program warns that the defect's disturbance fills the supercell.", "r²SCAN": 1580.0, "PBEsol": 1670.0, "RPBE": 1720.0, "LAK": 1550.0}, {"member": "N bound to a vacancy on the Al site 4i (number 2)", "note": "Defects add very much in this crystal, as they do in semimetals. The value is only the slope at vanishing concentration, with the pure, cold crystal's Fermi level. A whole at.% would shift and blur the bands, and may add far less, as it may at room temperature.", "r²SCAN": 153.0, "PBEsol": 168.0, "RPBE": 172.0, "LAK": 147.0}, {"member": "O bound to a vacancy on the Al site 4i (number 2)", "note": "Defects add very much in this crystal, as they do in semimetals. The value is only the slope at vanishing concentration, with the pure, cold crystal's Fermi level. A whole at.% would shift and blur the bands, and may add far less, as it may at room temperature. The small cell's value is 87% higher, so the large one's may not have converged. In r²SCAN, PBEsol, RPBE and LAK the program warns that the defect's disturbance fills the supercell.", "r²SCAN": 3670.0, "PBEsol": 3740.0, "RPBE": 3990.0, "LAK": 3950.0}, {"member": "Cl", "note": "Defects add very much in this crystal, as they do in semimetals. The value is only the slope at vanishing concentration, with the pure, cold crystal's Fermi level. A whole at.% would shift and blur the bands, and may add far less, as it may at room temperature. The small cell's value is 33% lower, so the large one's may not have converged. In r²SCAN, PBEsol and RPBE the program warns that the defect's disturbance fills the supercell.", "r²SCAN": 410.0, "PBEsol": 543.0, "RPBE": 503.0, "LAK": 343.0}], "agreement": {"margin": 0.1, "all methods": {"on_each_member's_sign": {"agree": 4, "disagree": 0}, "on_each_pair's_order": {"agree": 6, "disagree": 0}}, "PBEsol against r²SCAN": {"on_each_member's_sign": {"agree": 4, "disagree": 0}, "on_each_pair's_order": {"agree": 6, "disagree": 0}, "mean_difference": 77.0, "mean_absolute_difference_as_percent_of_the_mean_size": 5.3, "mean_absolute_difference_in_changes_between_members_as_percent_of_their_mean_size": 3.2}, "RPBE against r²SCAN": {"on_each_member's_sign": {"agree": 4, "disagree": 0}, "on_each_pair's_order": {"agree": 6, "disagree": 0}, "mean_difference": 143.0, "mean_absolute_difference_as_percent_of_the_mean_size": 9.8, "mean_absolute_difference_in_changes_between_members_as_percent_of_their_mean_size": 8.1}, "LAK against r²SCAN": {"on_each_member's_sign": {"agree": 4, "disagree": 0}, "on_each_pair's_order": {"agree": 6, "disagree": 0}, "mean_difference": 44.2, "mean_absolute_difference_as_percent_of_the_mean_size": 6.6, "mean_absolute_difference_in_changes_between_members_as_percent_of_their_mean_size": 9.1}}}]}